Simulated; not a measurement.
{"formula": "Dy2O3", "space_group": "Ia-3", "property": "point defect", "of": {"defect": "P on O's site"}, "method": {"name": "r²SCAN supercell at one k-point, searched from several starting structures in PBEsol, corrected for its size, and set against HSE06's band edges, with the energies of the states that are stable or nearly so from a larger supercell of 160 atoms", "program": "VASP 6.6.1, with our DFT code for the band edges and the permittivity, and pydefect 0.10.1 for the correction", "known_error": "This sort of defect wasn't checked systematically, but donors' levels deeper than 0.1 eV were 0.4 eV from measured ones on average, and anion vacancies' 0.6 eV; formation energies were 0.5 eV off for Schottky and Frenkel pairs, nearly all in halides, and a like calculation of neutral oxygen vacancies was 0.8 eV off; those tests had no larger supercell."}, "notes": ["Aligned by the mean electrostatic potential, HSE06's valence-band top lies 0.71 eV below r²SCAN's, and its conduction-band bottom 0.25 eV above r²SCAN's, whose gap is 4.52 eV with the supercell's settings. The 4f electrons of Dy are held in the core, so any band edge, level or trapping that they would bring is left out. Unless it is said below, a deep level stays put while those edges move, so its depth changes by that edge's shift.", "The remaining notes are on the crystal's structure and ground state.", "Dy is calculated as trivalent, with its 4f electrons held in the core, so their moment and levels are left out. Its PAW file is pslibrary's, regenerated with an added f projector that was set by agreement with VASP.", "The gap in r²SCAN is usually too narrow, but the 4f levels that are left out, above all Pr's and Tb's, can really lie inside a wide gap, and make the real one narrower still."], "caution": "The crystal's structure or ground state is in some doubt; see the notes after the results.", "structure": {"cell": {"a": 10.598}, "sites": [["Dy", "8a", 0, 0, 0], ["Dy", "24d", 0.2825, 0, 0.25], ["O", "48e", 0.0986, 0.141, 0.6295]], "relaxed_in": "r²SCAN", "starting_structure": "a calculated one from the Materials Project"}, "values": {"host_band_gap_eV": 5.48, "stable_charges": [3, 1, -1], "further_charges_may_be_stable": true, "transition_levels": [{"charges": "+3/+1", "above_valence_band_eV": 2.31, "below_conduction_band_eV": 3.17}, {"charges": "+1/-1", "above_valence_band_eV": 3.38, "below_conduction_band_eV": 2.1}], "formation_energy_with_fermi_level_at_valence_band_top_eV": {"+3": -4.6, "+2": -1.87, "+1": 0.02, "0": 3.59, "-1": 6.79}, "formation_energy_with_fermi_level_in_mid_gap_eV": 2.77, "growth_for_these_energies": {"favours_the_defect": "most", "chemical_potentials_from_elements_at_0_K_eV": {"P": -0.04, "O": -4.04}, "in_equilibrium_with": ["solid DyP from the Materials Project", "solid DyP₅ from the Materials Project"]}, "capture_of_a_carrier": {"charge_before": -1, "captures": "hole", "zero_phonon_line_eV": 3.2, "relaxation_energy_eV": 0.95, "mean_phonon_energy_meV": 49, "huang_rhys_factor": 19.1, "classical_barrier_to_nonradiative_capture_eV": 1.34, "emission_peak_if_radiative_eV": 2.25, "emission_width_at_300_K_eV": 0.59}}, "ground_state": {"method": "r²SCAN", "program": "our DFT code", "energy_above_hull_meV_per_atom": 0, "magnetic_order_without_4f_moments": "none"}, "notes_on_the_results": {"notes": ["Charges from +3 to −1 were calculated, in a supercell of 80 atoms whose images lie 10.6 Å apart. There, at one mean-value k-point, away from Γ, VASP relaxed 40 defect structures with PBEsol, and then, with r²SCAN, the best at each charge that the defect held. A relaxation stops, often at its first step in the second functional, once it is predicted to gain under 4 meV more in the first or 8 meV in the second, and that gain is counted. One that runs out of steps may have up to 50 meV left. The size correction (after Kumagai and Oba) uses a static permittivity of 12.8.", "With r²SCAN, VASP also relaxed the states that are stable or nearly so in a larger supercell, of 160 atoms whose images lie 15.0 Å apart, and corrected them likewise. That changed their energies by +0.09 eV at +3, +0.04 eV at +2, −0.03 eV at +1, −0.06 eV at 0 and −0.05 eV at −1. The results include those changes, while the structures, the relaxation that follows a capture and any other state's energy are the first cell's. Counting from the valence-band top, the first cell alone gave (+3/+1) at 2.37 eV; (+1/−1) at 3.39 eV.", "The level (+3/+1) takes more than one electron at once (negative U), and there the charge +2 lies 0.42 eV higher. The level (+1/−1) takes more than one electron at once (negative U), and there the charge 0 lies 0.18 eV higher.", "At a charge of −1, it has 4 Dy at 2.50 to 2.83 Å and 1 O at 2.83 Å, where O had 4 Dy at 2.25 to 2.33 Å, and lies 0.6 Å off the site. At a charge of +1, it has 1 O at 1.77 Å, where O had 4 Dy at 2.25 to 2.33 Å (of which 4 Dy are now 2.57 to 3.85 Å away), and lies 1.5 Å off the site. At a charge of +3, it has 2 O at 1.68 Å, where O had 4 Dy at 2.25 to 2.33 Å (of which 4 Dy are now 2.81 to 4.70 Å away), and lies 2.3 Å off the site.", "At a charge of −1 the defect can capture a hole from the valence-band top, which frees 3.20 eV. The atoms then move, by 4.0 amu^½ Å in mass-weighted distance, and give 0.95 eV to phonons, so the emission peaks at 2.25 eV. Of that relaxation, 0.32 eV is the correction for the cell's size, mostly for the ions' polarisation beyond it. The motion and its forces are only those within the cell. By the forces that set off that motion, the phonons' mean energy is 49 meV, and so the Huang–Rhys factor is 19. That makes the band 0.51 eV wide at half its height in the cold, and 0.59 eV at 300 K. The two states' parabolas cross 1.3 eV up, which is the classical barrier to capture without light. Any error in HSE06's gap passes into these energies. This capture is at the level (0/−1), 3.20 eV above the valence-band top and 2.29 eV below the conduction-band bottom. That isn't among the levels above, since the state at a charge of 0 misses being stable by 0.18 eV where it comes nearest. In that state, with one unpaired electron and 62% of the atoms' spin on one P and one O, it has 1 O at 2.30 Å and 3 Dy at 2.52 to 2.65 Å, where O had 4 Dy at 2.25 to 2.33 Å (of which 1 Dy is now 3.36 Å away), and lies 1.0 Å off the site. Stiff modes rule the phonons' mean energy, so the Huang–Rhys factor is a lower bound. The hole is taken from its band's edge, though by this method it first traps itself in this crystal, by 0.48 eV, which would lower the zero-phonon line by as much. In our tests in GaN, this method's emission peaks were 0.15 to 0.9 eV too low.", "O₂ is taken as no richer than at 1000 K and 1 bar, and all else is at 0 K. With the Fermi level less than 1.53 eV above the valence-band top its energy is below zero, so it would form until it had pushed the Fermi level back.", "No charge more positive than +3 was calculated, though it may reach one, so a level may be missing, and the formation energy too high. At a charge of +3 it has moved so far that it is really an interstitial beside a vacancy. Only the nearest neighbours are listed, so longer bonds may be left out. HSE06 often makes so wide a gap too narrow, by a few tenths of an eV or, in the widest, by over 2 eV, so levels may lie further from one edge or both than is given, and one just inside the true gap may be missed. The edges' error also passes into the formation energies of charged states, and of those with a shallow or localised carrier.", "The functionals r²SCAN, HSE06 and DD-RSH-CAM agree that this defect can turn positive (a donor level) or negative (an acceptor level), and that it is stable at a charge of +3, +1 and −1. A level counts here however deep it is, and needn't dope the crystal. Further charges may be stable in each. Of the levels that can be compared, (+3/+1) differs most: r²SCAN, HSE06 and DD-RSH-CAM put it 42%, 44% and 52% of the way up their gaps, and differ by 10% of the gap. These results aren't independent: each hybrid starts from r²SCAN's structures and spins and tries no other charge, and r²SCAN takes HSE06's band edges.", "The remaining notes are on the crystal's structure and ground state.", "Only estimates put some other structures of this formula higher, so one may still be lower. They rest partly on a stored DFT result in VASP's r²SCAN+rVV10, shifted by a fit to the scale of our DFT code's r²SCAN, and partly on a structure that a learned potential relaxed, and DFT didn't."]}, "run_times": {"this_property": ["Our DFT code, r²SCAN single point (40 atoms, 3×3×3 k-mesh): 10 s on 4 vCPUs (AMD EPYC).", "Our DFT code, HSE06 single point with band energies (40 atoms, 2×2×2 k-mesh, bands at 2 k-points): 2.6 min on 16 vCPUs (AMD EPYC).", "Our DFT code, r²SCAN single point with band energies (40 atoms, 32 k-points, bands at 4 k-points): 18 s on 4 vCPUs (AMD EPYC).", "Our DFT code, r²SCAN DFPT Γ-point phonons, permittivity and Born charges with their ground state (40 atoms, 3×3×3 k-mesh): 9.3 min on 16 vCPUs (AMD EPYC).", "pydefect, finite-size charge corrections, 46 runs: 2 to 4 s each on 4 vCPUs, summing to 1.7 min.", "Its runs, timed or not, include those on the perfect crystal, and any on an element, but not those behind its hull of competing phases."]}}